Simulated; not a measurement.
{"formula": "Sc1.25Mn3.75Ge3", "space_group": "P6_3/mcm", "property": "random alloy", "of": {"alloy": "(Sc1-xMnx)5Ge3", "x": 0.75}, "method": {"name": "r²SCAN on a special quasirandom cell of 64 atoms, at 0 K and without the entropy of mixing", "program": "The DFT code, and icet 4.0 for the arrangement", "known_error": "We have no test on such alloys, and in our tests on eight alloys of two metals, the mixing energy missed the measured or fitted one by 17 meV per atom on average, and by 48 in Cu–Au."}, "notes": ["In our tests on metals, r²SCAN made strong magnets' moments 14% too large on average, and gave moments to many that have no magnetic order, which can also shift a mixing energy.", "Sc is spread evenly over 2 kinds of site, though real atoms may prefer one."], "values": {"mixing_energy_meV_per_atom": 39.8, "interaction_parameter_eV_per_shared_site": 0.339, "formation_energy_eV_per_atom": -0.335, "net_spin_moment_μB_per_atom": 1.6, "mean_sizes_of_spin_moments_in_atomic_spheres_μB": {"Mn": 3.57, "Sc": 0.14, "Ge": 0.13}, "density_g_per_cm3": 6.17, "volume_Å3_per_atom": 16.14, "volume_above_vegards_law_percent": 4.9}, "structure": {"cell": {"a": 7.461, "c": 5.357}, "sites": [[{"Sc": 0.25, "Mn": 0.75}, "4d", "1/3", "2/3", 0], [{"Sc": 0.25, "Mn": 0.75}, "6g", 0.2407, 0, 0.25], ["Ge", "6g", 0.606, 0, 0.25]], "relaxed_in": "r²SCAN", "starting_structure": "one between the relaxed Sc5Ge3 and Mn5Ge3, both begun in the structure of Sc5Ge3, which is a calculated one from the Materials Project"}, "ground_state": {"method": "r²SCAN", "program": "dft", "energy_above_hull_meV_per_atom": 88}, "notes_on_the_results": {"notes": ["Among measured and predicted phases the hull is of Mn5Ge3 (P6_3/mcm), ScMnGe (Pnma) and ScMnGe2 (Pbam), and lies 48 meV per atom below the end members in this structure, from which the mixing energy is taken.", "The mixing energy takes the end members on the cell's own k-points, and would be 39.8 meV per atom with them on their usual meshes. In our tests on small cells of metals, the k-points left errors of up to 4 meV per atom in the mixing energy.", "The cell's spins were started in the ferromagnetic order that was found for Mn5Ge3. No other start was tried, so a lower state may exist, and a real alloy's spins may be disordered. The mixing energy is taken from each end member's own lowest state, which for Sc5Ge3 has no moments.", "Of its spins, 4 of the 4 on Sc ended against the net moment, and none had turned over.", "The structure is the supercell's average, in Sc5Ge3's symmetry, and the atoms lie up to 0.26 Å from its sites. A learned potential took the relaxation's first steps, and DFT finished it.", "The formation energy is relative to antiferromagnetic δ-Mn (lower in r²SCAN than its usual form), hcp Sc (ferromagnetic in r²SCAN, unlike the real metal; the moments lower that metal by about 40 meV per Sc atom) and diamond Ge."]}, "run_times": {"this_property": ["r²SCAN single point, 8 runs (16 atoms): from 24 s (6×6×6 k-mesh, light settings) to 61 s (150 k-points, spin-polarised, light settings) on 4 vCPUs, summing to 5.3 min.", "r²SCAN single point, 4 runs: from 6 s (16 atoms, 150 k-points, light settings) to 38 s (32 atoms, 108 k-points, spin-polarised, light settings) on 16 vCPUs, summing to 79 s.", "r²SCAN single point (16 atoms, 150 k-points, spin-polarised, light settings): 3 s on one H100 GPU.", "r²SCAN relaxation (16 atoms, 175 k-points, 5 steps): 30 s on 4 vCPUs (Intel Xeon Platinum 8259CL).", "r²SCAN single point with band energies (16 atoms, 175 k-points, bands at 92 k-points): 54 s on 4 vCPUs (Intel Xeon Platinum 8259CL).", "The learned potential PET-OMat, first guess at the structure, which DFT may not use (16 atoms): 10 s on 4 vCPUs (AMD EPYC).", "r²SCAN single point, 8 runs (16 atoms, spin-polarised): from 19 s to 34 s (both of those: 175 k-points, light settings) on 4 vCPUs (AMD EPYC), summing to 3.2 min.", "r²SCAN single point, 11 runs: from 12 s (16 atoms, 175 k-points, spin-polarised, light settings) to 16 min (64 atoms, 120 k-points, spin-polarised) on 16 vCPUs (AMD EPYC), summing to 20 min.", "r²SCAN relaxation, 5 runs (spin-polarised): from 23 s (16 atoms, 216 k-points, 6 steps) to 12 min (64 atoms, 48 k-points, 6 steps) on 16 vCPUs (AMD EPYC), summing to 15 min.", "r²SCAN single point with band energies (16 atoms, 480 k-points, bands at 104 k-points, spin-polarised): 30 s on 16 vCPUs (AMD EPYC).", "The learned potential PET-OMat, relaxations of the shaken end members, with the choice of their supercell (64 atoms): 27 s on 4 vCPUs (AMD EPYC).", "icet and the learned potential PET-OMat, search for a special quasirandom structure, and its relaxation to start DFT from (64 atoms): 25 s on 4 vCPUs (Intel Xeon).", "Together these used 11 vCPU-hours and 3 s of an H100.", "Its runs, timed or not, include those on its pure end members."]}}